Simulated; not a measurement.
{"formula": "MnO", "space_group": "Fm-3m", "property": "surface energy and band edges", "of": {"face": "(1 0 0)", "termination": "MnO, with MnO at 2.22 Å beneath it as cut"}, "method": {"name": "r²SCAN+U (U = 1.7 eV on Mn) on a slab, with HSE06 for the band edges that are marked so", "program": "dft", "known_error": "Magnets with a gap are untested, and on ten faces of other crystals ionisation energies were on average 0.8 eV too low in r²SCAN and 0.4 eV off in HSE06, and up to 1.7 and 1.1 too low. No slab in those tests had a U."}, "notes": ["The slab was started in the crystal's magnetic order, and no other was tried at the face.", "The band edges are the crystal's own, and leave out the face's states in the gap.", "The moments are sizes, for each element's outermost atoms, however deep those lie. Each is within a sphere whose radius is about 0.4 of its atom's shortest bond, so a change in that bond at the face changes the value by that alone.", "The cut breaks 20.3 Mn–O (2.22 Å) bonds per nm², for the two new faces together.", "With a U, the d or f electrons at a face may have several states, and no other was sought.", "The slab is bare and stoichiometric. A learned potential (PET-OMat) chose its cut and starting positions, from which r²SCAN+U relaxed it, with its middle held. A reconstruction may have been missed.", "The remaining notes are on the crystal's structure and ground state.", "In our tests on oxides of divalent Mn or Ni, the gap in r²SCAN with a U was mostly too narrow, by up to 1.8 eV.", "r²SCAN+U can choose the wrong magnetic order, or give one to a crystal that really has none."], "caution": "The crystal's structure or ground state is in some doubt; see the notes after the results.", "structure": {"cell": {"a": 4.442}, "sites": [["Mn", "4a", 0, 0, 0], ["O", "4b", 0.5, 0.5, 0.5]], "relaxed_in": "r²SCAN+U (U = 1.7 eV on Mn)", "starting_structure": "a measured one from the Crystallography Open Database", "slab": {"atoms": 36, "thickness_A": 20.0, "surface_cell": {"a": 3.16, "b": 6.24, "gamma": 90.0}}}, "values": {"surface_energy_J_per_m2": 0.8, "ionisation_energy_eV": 4.26, "electron_affinity_eV": 2.17, "ionisation_energy_hse06_eV": 4.71, "electron_affinity_hse06_eV": 1.81, "gap_at_face_eV": 1.93, "empty_surface_states_below_conduction_bottom_eV": 0.16, "tensile_surface_stress_averaged_over_directions_N_per_m": 3.5, "outer_atoms_move_out_from_slab_middle_A": {"O": -0.02, "Mn": -0.04}, "moment_within_spheres_of_topmost_atoms_μB": {"Mn": 4.22}, "their_moment_within_spheres_in_the_crystal_μB": {"Mn": 4.25}}, "ground_state": {"method": "r²SCAN+U", "program": "dft", "energy_above_hull_meV_per_atom": 0, "magnetic_order": "antiferromagnetic"}, "notes_on_the_results": {"notes": ["The remaining notes are on the crystal's structure and ground state.", "The lowest calculated mixture of competing phases rests on the fitted energy of Mn, with which that metal's compounds are usually off by 0.1 eV for each of its atoms, and seldom by over 0.3. Alloys and other metal-rich compounds of Mn are left out in r²SCAN+U, and one of them might lower the mixture.", "In its magnetic order, a distortion strains the crystal by up to 1.4%, which is averaged out in the structure that is given."]}, "run_times": {"this_property": ["The learned potential PET-OMat, first guess at the structure, which DFT may not use (4 atoms): 9 s on 4 vCPUs (AMD EPYC).", "The learned potential PET-OMat, screening and relaxations of candidate slabs, 3 runs (at most 96 atoms): from 17 s to 40 s (both of those: 1 face) on 16 vCPUs, summing to 95 s.", "r²SCAN+U relaxation in a fixed cell, 6 runs (spin-polarised, cell with vacuum): from 11 s (24 atoms, 18 k-points, 4 steps) to 39 s (68 atoms, 6 k-points, 5 steps) on 16 vCPUs (AMD EPYC), summing to 2.4 min.", "r²SCAN+U single point, 7 runs (spin-polarised, cell with vacuum): from 14 s (44 atoms, 6 k-points) to 41 s (44 atoms, 36 k-points) on 16 vCPUs (AMD EPYC), summing to 2.9 min.", "r²SCAN+U single point, 5 runs (spin-polarised): from 7 s (4 atoms, 308 k-points) to 38 s (28 atoms, 9 k-points, cell with vacuum) on 4 vCPUs (AMD EPYC), summing to 86 s.", "r²SCAN+U single point with band energies, 3 runs (spin-polarised, cell with vacuum): from 45 s (36 atoms, 28 k-points, bands at 28 k-points) to 2.2 min (68 atoms, 12 k-points, bands at 29 k-points) on 16 vCPUs (AMD EPYC), summing to 4.9 min.", "r²SCAN+U single point with band energies (4 atoms, 196 k-points, bands at 1 k-point, spin-polarised): 6 s on 4 vCPUs (AMD EPYC).", "HSE06 single point with band energies (4 atoms, 196 k-points, bands at 3 k-points, spin-polarised): 12 s on 16 vCPUs (AMD EPYC).", "HSE06 single point, 3 runs (spin-polarised, cell with vacuum): from 5.3 min (28 atoms, 9 k-points) to 36 min (44 atoms, 6 k-points) on 16 vCPUs (AMD EPYC), summing to 48 min.", "Together these used 16 vCPU-hours.", "These runs were for 3 cuts of its faces together."]}}